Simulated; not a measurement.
{"property": "hyperfine couplings of a paramagnetic defect, as ESR and ENDOR would see them", "host": "diamond", "formula": "C", "defect": "Be on a site of C next to a vacancy of C", "symbol": "Be_C–v_C", "charge": -1, "spin_S": "1/2", "method": "Every coupling is calculated by DFT, and not measured, in the plane-wave PAW program VASP 6.6.1 (a patched build), with the tensors as in Szász, Hornos, Marsman and Gali (Phys. Rev. B 88, 075202). Each is under its method's name: the screened hybrid HSE06; DD-PBE0, an unscreened hybrid with a share of 1/ε∞ = 0.173 of exact exchange (with ε∞ from r²SCAN in our DFT code); the meta-GGA r²SCAN; or the GGA PBEsol. With less exact exchange a trapped carrier tends to spread further. The cell has 216 sites, on r²SCAN's lattice from our DFT code, with the Γ point alone, a cutoff of 400 eV and the PAW files Be_sv and C. The starting structure and the spin came from an earlier search over sites, shapes and spins, in r²SCAN and HSE06 in our DFT code. HSE06 relaxed it at that spin, aiming at forces under 0.05 eV/Å. Each method was then made self-consistent at that one structure and spin, from HSE06's orbitals. The contact term includes VASP's perturbative term for the core's polarisation at C, which VASP finds with a GGA's potential in every method. The calculation is scalar-relativistic, with no spin–orbit coupling, and so has no g shift and no orbital term. It has no vibrations either. Nuclear spins, moments and abundances are from EasySpin's table, after Stone (IAEA INDC(NDS)-0658 and 0650).", "lab_check": "For nuclei other than transition-metal guests' own, the method passed its check against 73 measured couplings of 45 centres: HSE06's median error in a coupling's size was 7%, with 65 within 30%. DD-PBE0's was 7%, r²SCAN's 10% and PBEsol's 19%. HSE06's median error in 16 measured quadrupole couplings' sizes was 8%, and 58 of 71 centres had the point group of their source's model. Signs weren't checked, and many of the measured values were read from abstracts or from others' tables. Another 8 measured centres have no finished calculation.", "known_error": "In tests in HSE06 on a few centres, the largest coupling of the atom with the most spin changed by up to 7% in a cell twice as large (5 centres, in SiC, AlN, Si₃N₄ and HfO₂), by up to 3% with a higher cutoff and finer grids (9 centres), and by under 1% when relaxed further (10). In the first two of those tests, weaker couplings changed by up to 11% and 6%. All of those were at the Γ point. For five more centres in smaller cells of InGaZnO₄, In₂O₃ and ZnO, three of them at a mean-value point, the higher cutoff and finer grids changed none by over 4%. In narrower gaps the spin reaches further, and the errors are larger: for Se⁺ in Si, in PBEsol, 512 sites on a mesh changed the nearest Si's coupling by about 20%, and a weaker one by over a factor of two. Each PAW file was tested on a few small radicals or free ions, against all-electron X2C in PySCF in the same functional, with the coupling's operator by our own code. Each isotope below has VASP's error in a for the worst test with s-like spin, and for the worst with pure p or d spin, whose a comes from polarisation alone, where there was such a test. Those errors are percentages of the all-electron HSE06 value, and a positive one lies on the side away from zero. With p or d spin, much of r²SCAN's and PBEsol's difference from HSE06 in a is this error in the core's treatment, so b and the atoms' spins compare the functionals more fairly. The field gradients weren't tested in that way. Quadrupole couplings of B, Zn, Ga, Ge and In may be somewhat off. Searching 61 defects again, with three times the random moves, found a lower state at 7 of their 183 stable charges (4%).", "definitions": "Couplings are for H = S·A·I, with the state's whole spin S, and include the sign of the isotope's magnetic moment. The isotropic part a is the contact term. The axial part b is half of the dipolar principal value of largest size, so an axial tensor has a + 2b along its axis and a − b across it. At g = 2, 28.0 MHz splits a line by 1 mT. Vzz is the electric field gradient's principal value of largest size, and η is |Vxx − Vyy|/|Vzz|. In the methods other than HSE06, b and Vzz are from the principal values whose axes lie nearest to HSE06's. An atom's spin is the net spin, in electrons, of all the space that is nearer to it than to any other atom, so a vacancy's is shared among its neighbours. The parts by angular momentum are those within its PAW sphere, which misses much of a diffuse orbital and can take in some of a neighbour's. Places are in Å from the defect's middle. They and the axes are in the Cartesian frame of the primitive cell below. A small v is a vacancy.", "notes": ["The quadrupole coupling of Be may be somewhat too large, through its PAW file.", "In r²SCAN the a of Be is a little rough. "], "structure_in_HSE06": {"in_words": "One Be lies 0.44 Å from a 4-fold site of C, with 5 C at 1.74 to 2.18 Å. A 4-fold site of C is empty, 1.11 Å from the Be.", "atoms_as_element_x_y_z_spin": ["Be 0.33 0.30 -0.33 -0.02", "C 0.63 -1.21 1.22 0.17", "C -1.22 -1.21 -0.63 0.17", "C -1.28 0.69 1.28 0.54", "C 1.46 -0.38 -1.47 0.06", "C 1.45 1.50 0.41 -0.06", "C -0.41 1.50 -1.45 -0.06"]}, "spin_on_all_atoms_by_element": {"HSE06": {"Be": -0.02, "C": 1.02}, "DD-PBE0": {"Be": -0.01, "C": 1.01}, "r²SCAN": {"Be": -0.02, "C": 1.02}, "PBEsol": {"Be": 0.01, "C": 0.99}}, "isotopes": {"⁹Be": {"I": "3/2", "γ/2π_MHz/T": -5.983, "Q_barn": 0.0529, "natural_abundance_percent": 100.0, "tests_on_radicals": {"with s-like spin": {"all_electron_a_in_HSE06_MHz": -180, "VASP's_error_percent": {"HSE06": 0, "r²SCAN": -8, "PBEsol": 1}}, "VASP's_error_in_b_in_HSE06_percent": -4}}, "¹³C": {"I": "1/2", "γ/2π_MHz/T": 10.708, "natural_abundance_percent": 1.07, "tests_on_radicals": {"with s-like spin": {"all_electron_a_in_HSE06_MHz": 288, "VASP's_error_percent": {"HSE06": 1, "r²SCAN": 9, "PBEsol": 5}}, "with pure p spin": {"all_electron_a_in_HSE06_MHz": 83.2, "VASP's_error_percent": {"HSE06": 5, "r²SCAN": 40, "PBEsol": 19}}, "VASP's_error_in_b_in_HSE06_percent": 3}}}, "about_the_shells": "No symmetry was imposed on the runs. The approximate point group has those of the crystal's operations that keep the nearby atoms within 0.07 Å (0.2 Å in a flexible network, if its bonds match), and the main spins and their couplings within 15%, in HSE06 or on a mesh if one was run. Spins and tensors are averaged over it, since the supercell and its k-point often have less symmetry than the defect. Where they split like nuclei by more than that, the group found is too low. A shell is the nuclei of one element that lie about as far from the defect's middle and whose principal values match within about 5% of the largest, by symmetry or by chance. Its values are their mean, and its place, neighbours and axis are those of one of them. Only the defect's own atoms, those with the most spin and the most strongly coupled are given, and none that lies nearly as close to the defect's image in the next cell. The values are for one frozen structure, whose spin can be gathered on fewer atoms than ESR finds. A real centre that hops or tunnels between like distortions shows their average, and one on another of the host's sites may differ.", "approximate_point_group": "Cs", "shells": [{"nucleus": "⁹Be", "count": 1, "role": "the defect's own", "place_Å": "0.33 0.30 -0.33", "from_the_nearest_atom_with_the_most_spin_Å": 2.31, "neighbours": "3 C at 1.74 to 1.81 Å", "spin_on_each_atom": {"HSE06": -0.018, "DD-PBE0": -0.013, "r²SCAN": -0.021, "PBEsol": 0.006}, "spin_in_its_sphere_in_HSE06": {"s": -0.005, "p": -0.027}, "isotropic_a_MHz": {"HSE06": 6.03, "DD-PBE0": 5.74, "r²SCAN": 9.07, "PBEsol": 3.49}, "axial_b_MHz": {"HSE06": -0.96, "DD-PBE0": -0.88, "r²SCAN": -0.82, "PBEsol": -0.8}, "principal_values_in_HSE06_MHz": [7.77, 6.21, 4.11], "quadrupole_coupling_eQVzz/h_MHz": {"HSE06": -0.65, "DD-PBE0": -0.64, "r²SCAN": -0.6, "PBEsol": -0.6}, "η_in_HSE06": 0.87}, {"nucleus": "¹³C", "count": 1, "role": "the one with the most spin in HSE06", "place_Å": "-1.28 0.69 1.28", "neighbours": "3 C at 1.50 to 1.51 Å", "spin_on_each_atom": {"HSE06": 0.541, "DD-PBE0": 0.52, "r²SCAN": 0.529, "PBEsol": 0.448}, "spin_in_its_sphere_in_HSE06": {"s": 0.042, "p": 0.323}, "isotropic_a_MHz": {"HSE06": 231, "DD-PBE0": 217, "r²SCAN": 255, "PBEsol": 176}, "core's_part_of_a_in_HSE06_MHz": -66.1, "axial_b_MHz": {"HSE06": 58.3, "DD-PBE0": 56.5, "r²SCAN": 59.2, "PBEsol": 48.4}, "principal_values_in_HSE06_MHz": [348, 173, 173], "axis_of_b_in_HSE06": "-0.57 0.59 0.57"}, {"nucleus": "¹³C", "count": 2, "place_Å": "-1.22 -1.21 -0.63", "from_the_nearest_atom_with_the_most_spin_Å": 2.69, "neighbours": "3 C at 1.51 to 1.53 Å", "spin_on_each_atom": {"HSE06": 0.172, "DD-PBE0": 0.142, "r²SCAN": 0.148, "PBEsol": 0.091}, "spin_in_its_sphere_in_HSE06": {"s": 0.016, "p": 0.102}, "isotropic_a_MHz": {"HSE06": 97.2, "DD-PBE0": 80.3, "r²SCAN": 94.4, "PBEsol": 50.9}, "core's_part_of_a_in_HSE06_MHz": -20.2, "axial_b_MHz": {"HSE06": 18.6, "DD-PBE0": 15.5, "r²SCAN": 16.6, "PBEsol": 10.0}, "principal_values_in_HSE06_MHz": [134, 78.7, 78.5], "axis_of_b_in_HSE06": "0.54 0.60 0.59"}, {"nucleus": "¹³C", "count": 1, "place_Å": "1.46 -0.38 -1.47", "from_the_nearest_atom_with_the_most_spin_Å": 4.02, "neighbours": "3 C at 1.51 to 1.53 Å and 1 Be at 1.74 Å", "spin_on_each_atom": {"HSE06": 0.061, "DD-PBE0": 0.067, "r²SCAN": 0.067, "PBEsol": 0.085}, "spin_in_its_sphere_in_HSE06": {"s": 0.007, "p": 0.041}, "isotropic_a_MHz": {"HSE06": 39.5, "DD-PBE0": 40.8, "r²SCAN": 42.0, "PBEsol": 43.8}, "core's_part_of_a_in_HSE06_MHz": -8.08, "axial_b_MHz": {"HSE06": 7.56, "DD-PBE0": 8.27, "r²SCAN": 8.34, "PBEsol": 10.1}, "principal_values_in_HSE06_MHz": [54.6, 32.5, 31.3], "axis_of_b_in_HSE06": "0.59 -0.55 -0.59"}, {"nucleus": "¹³C", "count": 2, "place_Å": "-0.41 1.51 -1.45", "from_the_nearest_atom_with_the_most_spin_Å": 2.97, "neighbours": "3 C at 1.50 to 1.53 Å and 1 Be at 1.81 Å", "spin_on_each_atom": {"HSE06": -0.057, "DD-PBE0": -0.03, "r²SCAN": -0.028, "PBEsol": 0.011}, "spin_in_its_sphere_in_HSE06": {"s": -0.004, "p": -0.035}, "isotropic_a_MHz": {"HSE06": -22.5, "DD-PBE0": -10.2, "r²SCAN": -9.22, "PBEsol": 7.08}, "core's_part_of_a_in_HSE06_MHz": 7.14, "axial_b_MHz": {"HSE06": -6.54, "DD-PBE0": -3.52, "r²SCAN": -3.39, "PBEsol": 1.62}, "principal_values_in_HSE06_MHz": [-35.6, -16.2, -15.8], "axis_of_b_in_HSE06": "0.63 -0.46 0.63"}, {"nucleus": "¹³C", "count": 2, "place_Å": "-3.02 2.39 1.22", "from_the_nearest_atom_with_the_most_spin_Å": 2.43, "neighbours": "4 C at 1.53 to 1.54 Å", "spin_on_each_atom": {"HSE06": 0.032, "DD-PBE0": 0.031, "r²SCAN": 0.033, "PBEsol": 0.029}, "spin_in_its_sphere_in_HSE06": {"s": 0.004, "p": 0.02}, "isotropic_a_MHz": {"HSE06": 26.8, "DD-PBE0": 25.7, "r²SCAN": 29.2, "PBEsol": 22.7}, "core's_part_of_a_in_HSE06_MHz": -3.98, "axial_b_MHz": {"HSE06": 4.2, "DD-PBE0": 4.13, "r²SCAN": 4.38, "PBEsol": 3.8}, "principal_values_in_HSE06_MHz": [35.2, 22.7, 22.5], "axis_of_b_in_HSE06": "-0.61 0.61 0.51"}, {"nucleus": "¹³C", "count": 1, "place_Å": "-3.01 0.60 3.01", "from_the_nearest_atom_with_the_most_spin_Å": 2.45, "neighbours": "4 C at 1.54 to 1.55 Å", "spin_on_each_atom": {"HSE06": 0.03, "DD-PBE0": 0.03, "r²SCAN": 0.031, "PBEsol": 0.028}, "spin_in_its_sphere_in_HSE06": {"s": 0.004, "p": 0.019}, "isotropic_a_MHz": {"HSE06": 26.6, "DD-PBE0": 25.7, "r²SCAN": 29.2, "PBEsol": 23.3}, "core's_part_of_a_in_HSE06_MHz": -3.76, "axial_b_MHz": {"HSE06": 3.95, "DD-PBE0": 3.89, "r²SCAN": 4.1, "PBEsol": 3.57}, "principal_values_in_HSE06_MHz": [34.5, 22.8, 22.4], "axis_of_b_in_HSE06": "-0.60 0.53 0.60"}, {"nucleus": "¹³C", "count": 1, "place_Å": "-2.10 -0.27 2.10", "from_the_nearest_atom_with_the_most_spin_Å": 1.51, "neighbours": "4 C at 1.51 to 1.55 Å", "spin_on_each_atom": {"HSE06": -0.004, "DD-PBE0": -0.002, "r²SCAN": -0.006, "PBEsol": 0.002}, "spin_in_its_sphere_in_HSE06": {"s": -0.003, "p": -0.012}, "isotropic_a_MHz": {"HSE06": -18.0, "DD-PBE0": -16.3, "r²SCAN": -17.9, "PBEsol": -12.5}, "core's_part_of_a_in_HSE06_MHz": 2.13, "axial_b_MHz": {"HSE06": 1.07, "DD-PBE0": 1.08, "r²SCAN": 1.04, "PBEsol": 1.02}, "principal_values_in_HSE06_MHz": [-19.5, -18.7, -15.9], "axis_of_b_in_HSE06": "-0.68 -0.25 0.68"}], "agreement_between_methods": {"about": "Each is against HSE06. The overlap is 1 − Σ|s − s′|/Σ(|s| + |s′|) over all atoms, and is 1 where their spins are the same. The counts and the mean are over the shells above that have a principal value of 5 MHz or more in HSE06, and the mean is of the changes' sizes, in the principal value whose axis lies nearest to that of HSE06's largest.", "DD-PBE0": {"overlap_of_the_atoms'_spins": 0.93, "shells_with_the_same_sign_of_a": "8 of 8", "same_strongest_shell": true, "mean_change_in_the_largest_principal_value_percent": 13}, "r²SCAN": {"overlap_of_the_atoms'_spins": 0.93, "shells_with_the_same_sign_of_a": "8 of 8", "same_strongest_shell": true, "mean_change_in_the_largest_principal_value_percent": 16}, "PBEsol": {"overlap_of_the_atoms'_spins": 0.76, "shells_with_the_same_sign_of_a": "7 of 8", "same_strongest_shell": true, "mean_change_in_the_largest_principal_value_percent": 39}}, "host_crystal": {"space_group": "Fd-3m", "primitive_cell_Å": ["0.0000 1.7799 -1.7799", "-1.7799 -1.7799 0.0000", "0.0000 1.7799 1.7799"], "supercell_matrix": [[-3, 0, 3], [-3, 0, -3], [-3, -6, -3]], "nearest_image_Å": 10.7}, "run_times": ["a rough start in PBEsol or PBEsol+U, an HSE06 relaxation, and the couplings in HSE06 and then in the three other methods, in VASP (215 atoms): 6,013 s on 16 vCPUs (Intel Xeon)."]}